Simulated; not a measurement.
{"formula": "Sc3IrAl3Si2", "space_group": "P-62m", "property": "electric field gradients and quadrupole couplings", "method": {"name": "r²SCAN", "program": "our DFT code", "known_error": "In our tests on 74 crystals, 83 quadrupole couplings of various elements lay typically 10% from the measured ones, and within 25% four times in five, though small ones can be far off."}, "notes": ["The gradients are for atoms at rest. Vzz is the tensor's principal value of largest size. A coupling is the size of eQVzz/h, for the isotope's tabulated quadrupole moment Q (Stone, IAEA, INDC(NDS)-0833, 2021). The gradients are calculated with harder PAW data than usual, which can change the gradients at elements other than Ir by about a tenth.", "Spin–orbit coupling is left out, which can move the gradients at and beside Ir. In our tests it moved some heavy elements' by next to nothing, and Bi's in Bi₂Se₃ by over half.", "The gradient at Ir is less sure than the known error says. In our repeats of gradients over 0.3 × 10²¹ V/m² that passed our other checks, our DFT code's and VASP's sizes differed by over a quarter at 17 of 48 sites of Ni and 12 of 44 of Ir, against 4% of all others."], "caution": "Some of these results are doubtful; see the notes after them.", "structure": {"cell": {"a": 6.604, "c": 4.063}, "sites": [["Sc", "3f", 0.4179, 0, 0], ["Ir", "1a", 0, 0, 0], ["Al", "3g", 0.7608, 0, 0.5], ["Si", "2d", "1/3", "2/3", 0.5]], "relaxed_in": "r²SCAN", "starting_structure": "a calculated one from the Alexandria database"}, "values": {"sites": {"Sc": {"Vzz_1e21_V_per_m2": 1.54, "asymmetry": 0.85, "isotope": "45Sc", "quadrupole_coupling_size_MHz": 8.19, "highest_NQR_line_MHz": 1.62}, "Al": {"Vzz_1e21_V_per_m2": -2.5, "asymmetry": 0.65, "isotope": "27Al", "quadrupole_coupling_size_MHz": 8.88, "highest_NQR_line_MHz": 2.49}, "Si": {"Vzz_1e21_V_per_m2": -1.75, "asymmetry": 0.0}}}, "ground_state": {"method": "r²SCAN", "program": "our DFT code", "energy_above_hull_meV_per_atom": 0, "magnetic_order": "none"}, "notes_on_the_results": {"notes": ["At Ir, a coarser mesh of k-points changes the gradient by 15%.", "By Löwdin's projections, Ir's d orbitals hold 8.16 electrons, and dxy + dx²−y² − (dxz + dyz)/2 − dz² is +0.09, with z along the axis of Vzz. These counts move charge from anions to cations, so they compare only between sites with like neighbours, and to about 0.03 electron. A positive imbalance makes Vzz more positive, but uneven p orbitals, which aren't counted, often outweigh it.", "At Sc, Al and Si, a coarser mesh of k-points may change the gradient by up to a quarter, or by 0.04 × 10²¹ V/m² where it is small.", "Where the asymmetry is near 1, Vzz's sign and axis say little."]}, "run_times": {"this_property": ["Our DFT code, r²SCAN single point with electric field gradients (9 atoms, 2,940 k-points, 800 eV cutoff): 41 s on 16 vCPUs (AMD EPYC).", "Our DFT code, r²SCAN single point with electric field gradients (9 atoms, 1,600 k-points, 800 eV cutoff): 1.8 min on 4 vCPUs (AMD EPYC).", "Our DFT code, r²SCAN single point (9 atoms, 768 k-points): 15 s on 4 vCPUs (AMD EPYC).", "Together these used 19 vCPU-minutes."]}}